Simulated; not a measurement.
{"formula": "Li2MnPtO6", "space_group": "C2", "property": "orbital make-up of the electronic states", "method": {"name": "r²SCAN, with Löwdin's projections of the states", "program": "our DFT code", "known_error": "In our tests on 61 crystals, our DFT code and VASP agreed within 0.05 eV on a centre and 1 point on a share nine times in ten, but another choice of orbitals often changes a share by 10 to 60% of itself, and typically moves a centre by 0.1 eV, or by 0.3 for an early metal's d and 0.7 for a metal's p."}, "notes": ["Our DFT code projects the states on free atoms' orbitals, made orthogonal by Löwdin's method, and our own script averages over energy, so counts and shares are approximate.", "A shell's centre is the mean energy of the middle 80% of its filled states, over all its element's atoms, and its marks are the means around their 10% and 90% points. Its count includes its share of the bonds, so a formally empty shell has one too.", "What a shell has below the lowest energy that is counted, as in the 2s bands of N, O and F, is left out, so its count can be short.", "Energies are from the Fermi level, and states are counted down to −12 eV. A shell may have gaps between its marks, so its centre is a mean and needn't be a level. Weight in a distant band can pull a mark far out, and the centre too.", "Densities of states are of both spins, and are converged to about 5%, except beside narrow peaks and in dips. Those at the Fermi level are averaged over about 0.1 eV, so beside a steep edge they take in its tail.", "The rest of the states lies in shells that aren't named, such as most elements' outer s, or in no orbital, as between the atoms. Most metals' empty p shells aren't projected on, so their neighbours' counts and shares take in part of that weight.", "These states are calculated without spin–orbit coupling, which would split Pt 5d.", "The remaining notes are on the crystal's structure and ground state.", "Without a U, r²SCAN can turn an insulating oxide or halide with moments into a metal.", "The magnetic orders were compared without spin–orbit coupling, which is strong on Pt, and can change which is lowest.", "r²SCAN can give a metal moments that are too large, or that the real one lacks, and can choose the wrong order."], "structure": {"cell": {"a": 4.911, "b": 8.944, "c": 4.934, "beta": 105.91}, "sites": [["Li", "2a", 0, 0, 0], ["Li", "2a", 0, 0.3009, 0], ["Mn", "2b", 0, 0.4861, 0.5], ["Pt", "2b", 0, 0.8096, 0.5], ["O", "4c", 0.2021, 0.643, 0.7221], ["O", "4c", 0.2399, 0.345, 0.729], ["O", "4c", 0.2443, 0.4577, 0.273]], "relaxed_in": "r²SCAN", "starting_structure": "a calculated one from the Open Quantum Materials Database"}, "values": {"filled_shells": {"Mn 3d": {"electrons_per_atom": 4.8, "centre_eV": -3.63, "lower_mark_eV": -6.3, "upper_mark_eV": -1.0}, "Pt 5d": {"electrons_per_atom": 7.2, "centre_eV": -5.1, "lower_mark_eV": -6.9, "upper_mark_eV": -0.8}, "O 2p": {"electrons_per_atom": 4.9, "centre_eV": -3.24, "lower_mark_eV": -6.5, "upper_mark_eV": -0.9}}, "states_at_the_fermi_level_per_eV_per_atom": 0.22, "mean_states_per_eV_per_atom_in_ranges_from_the_fermi_level": {"−1.5 to 0 eV": 0.49, "−0.3 to 0 eV": 0.31, "0 to 0.3 eV": 0.29, "0 to 1.5 eV": 0.13}, "shares_at_the_fermi_level_percent": {"O 2p": 63, "Pt 5d": 27, "Mn 3d": 7, "the rest": 3}, "states_at_the_fermi_level_per_eV_per_atom_of_its_element": {"Mn 3d": 0.15, "Pt 5d": 0.58, "O 2p": 0.23}}, "ground_state": {"method": "r²SCAN", "program": "our DFT code", "energy_above_hull_meV_per_atom": 160, "magnetic_order": "ferrimagnetic"}, "notes_on_the_results": {"notes": ["Within 1.5 eV of the Fermi level the density of states, per eV and atom and averaged over about 0.1 eV, is highest (0.87) at −0.65 eV. It stays above half of that from −0.88 to −0.38 eV. Within 1.5 eV of the Fermi level it is lowest (0.000) at the upper end of that range.", "The remaining notes are on the crystal's structure and ground state.", "Spin–orbit coupling takes the ground state's density of states at the Fermi level from 0.22 to 0.38 per eV per atom."]}, "run_times": {"this_property": ["Our DFT code, r²SCAN single point with density of states (10 atoms, 648 k-points, 3,584-point k-mesh for the density of states, spin-polarised): 75 s on 16 vCPUs (AMD EPYC)."]}}